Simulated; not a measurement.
{"formula": "Ag6ZnIn", "space_group": "R-3", "property": "relaxed structure and formation energy", "method": {"name": "r²SCAN", "program": "dft", "known_error": "On alloys and other crystals with few anions or none in our tests, it missed measured formation enthalpies by 0.05 eV per atom and volumes by 1.5% on average. Its competing phases and elements may have used any of our builds. Put on one zero, their energies agreed within 0.13 meV per atom in nine of ten, but about one magnetic run in fifty ended in another state."}, "notes": ["DFT took every step of the relaxation. No distortion of lower symmetry was looked for, except any that an order of spins or orbitals brings, so the crystal may be unstable against one.", "The hull is built from a list of measured and predicted phases of these elements, in the same method. Most of those were relaxed by a learned potential and then loosely by DFT, which in a few left the potential's cell as it was.", "In our tests the cohesive energies of 22 transition metals missed by 0.4 eV per atom on average, and a compound carries its elements' errors in proportion.", "The states at the Fermi level are averaged over about 0.1 eV.", "The formation energy is relative to fcc Ag, hcp Zn and tetragonal In."], "caution": "Some of these results are doubtful; see the notes after them.", "structure": {"cell": {"a": 7.167, "c": 9.748}, "sites": [["Ag", "18f", 0.0168, 0.2535, 0.7382], ["Zn", "3a", 0, 0, 0], ["In", "3b", 0, 0, 0.5]], "relaxed_in": "r²SCAN", "before_relaxation": {"source": "a calculated one from the Alexandria database", "space_group": "R-3", "cell": {"a": 7.131, "c": 10.183}, "sites": [["Ag", "18f", 0.0169, 0.252, 0.7391], ["Zn", "3a", 0, 0, 0], ["In", "3b", 0, 0, 0.5]]}}, "values": {"formation_energy_eV_per_atom": 0.06, "energy_above_hull_meV_per_atom": 103, "cohesive_energy_eV_per_atom": 2.58, "band_gap_eV": 0.0, "states_at_fermi_level_per_eV_per_atom": 0.32, "unenhanced_sommerfeld_coefficient_mJ_per_K2_per_mol_of_atoms": 0.76, "density_g_per_cm3": 9.51, "volume_Å3_per_atom": 18.07, "magnetic_order": "none", "dimensions_of_bonding": 3, "is_polar": false, "nearest_neighbours_Å": {"Ag–Ag": 2.63, "Ag–Zn": 2.77, "Ag–In": 2.91}, "neighbours": {"Ag": "10 Ag (2 at 2.63 to 2.67 and 8 at 3.02 to 3.43 Å), 2 Zn at 2.77 and 3.10 Å and 2 In at 2.91 and 2.99 Å", "Zn": "12 Ag (6 at 2.77 and 6 at 3.10 Å) [distorted icosahedron]", "In": "12 Ag (6 at 2.91 and 6 at 2.99 Å) [distorted icosahedron]"}, "lowest_mixture_of_other_formulas": [{"formula": "Ag5In", "space_group": "C2/m", "share_of_atoms": 0.375, "formation_energy_eV_per_atom": -0.04, "structure_is_from": "Alexandria"}, {"formula": "Ag2Zn", "space_group": "P-62m", "share_of_atoms": 0.375, "formation_energy_eV_per_atom": -0.038, "structure_is_from": "Alexandria"}, {"formula": "Ag3In", "space_group": "Pmmn", "share_of_atoms": 0.25, "formation_energy_eV_per_atom": -0.054, "structure_is_by_analogy": true}], "energy_above_that_mixture_meV_per_atom": 103, "lower_form_from_a_second_start": {"space_group": "R-3", "cell": {"a": 7.747, "c": 8.442}, "sites": [["Ag", "18f", 0.0084, 0.3085, 0.7427], ["Zn", "3a", 0, 0, 0], ["In", "3b", 0, 0, 0.5]]}}, "notes_on_the_results": {"notes": ["Started from a learned potential's guess instead, DFT relaxes the crystal into another form, with space group R-3 and 18.28 Å³ per atom, which is 27 meV per atom lower.", "Neighbours in that form: Ag has 2 Zn at 2.73 and 3.21 Å, 8 Ag at 2.75 to 3.15 Å and 2 In at 2.85 and 3.12 Å. Zn has 12 Ag (6 at 2.73 and 6 at 3.21 Å) [distorted icosahedron]. In has 12 Ag (6 at 2.85 and 6 at 3.12 Å).", "The other values and the later notes are of the crystal, and not of that form.", "Another structure of this formula, one from Alexandria in space group Cmmm, lies 81 meV per atom below the crystal. That structure has a formation energy of −0.021 eV per atom and 17.4 Å³ per atom, and is listed with 8 atoms in its primitive cell. On its own mesh of k-points, that structure's gap is zero in r²SCAN.", "No lower state came from starting with parallel spins."]}, "run_times": {"relaxation_and_ground_state": ["The learned potential PET-MAD, first guess at the structure, which DFT may not use (8 atoms): 18 s on 4 vCPUs (AMD EPYC).", "r²SCAN single point, 10 runs (8 atoms): from 9 s (250 k-points, light settings) to 33 s (686 k-points) on 4 vCPUs (Intel Xeon), summing to 3.0 min.", "r²SCAN relaxation, 5 runs (8 atoms): from 8 s (250 k-points, 2 steps) to 26 s (648 k-points, 6 steps) on 16 vCPUs (Intel Xeon), summing to 82 s.", "r²SCAN relaxation, 2 runs (8 atoms, 108 k-points): 11 s (2 steps) and 21 s (6 steps) on 4 vCPUs (Intel Xeon).", "r²SCAN single point with band energies (8 atoms, 400 k-points, bands at 266 k-points): 14 s on 16 vCPUs (Intel Xeon).", "Together these used 41 vCPU-minutes."]}}